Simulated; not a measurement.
{"formula": "CaRh2Sb2", "space_group": "C2/m", "property": "electric field gradients and quadrupole couplings", "method": {"name": "r²SCAN", "program": "dft", "known_error": "In our tests on 74 crystals, 83 quadrupole couplings of various elements lay typically 10% from the measured ones, and within 25% four times in five, though small ones can be far off."}, "notes": ["The gradients are for atoms at rest. Vzz is the tensor's principal value of largest size. A coupling is the size of eQVzz/h, for the isotope's tabulated quadrupole moment Q (Stone, IAEA, INDC(NDS)-0833, 2021).", "Spin–orbit coupling is left out, which can move the gradients at and beside Sb. In our tests it moved some heavy elements' by next to nothing, and Bi's in Bi₂Se₃ by over half."], "caution": "Some of these results are doubtful; see the notes after them.", "structure": {"cell": {"a": 5.975, "b": 7.161, "c": 5.759, "beta": 116.58}, "sites": [["Ca", "2a", 0, 0, 0], ["Rh", "4h", 0, 0.2114, 0.5], ["Sb", "4i", 0.3884, 0, 0.7089]], "relaxed_in": "r²SCAN", "starting_structure": "a calculated one from the Alexandria database"}, "values": {"sites": {"Ca": {"Vzz_1e21_V_per_m2": -2.81, "asymmetry": 0.44, "isotope": "43Ca", "quadrupole_coupling_size_MHz": 2.78, "highest_NQR_line_MHz": 0.583}, "Rh": {"Vzz_1e21_V_per_m2": 3.57, "asymmetry": 0.34}, "Sb": {"Vzz_1e21_V_per_m2": 23.7, "asymmetry": 0.15, "Vzz_axis": "at 83° to its shortest bond (to Rh)", "isotope": "121Sb", "quadrupole_coupling_size_MHz": 311, "highest_NQR_line_MHz": 92.9}}}, "ground_state": {"method": "r²SCAN", "program": "dft", "energy_above_hull_meV_per_atom": 50, "magnetic_order": "none"}, "notes_on_the_results": {"notes": ["By Löwdin's projections, Sb's p orbital along the axis of Vzz holds 1.01 electrons, and the two across it 1.21 each on average. These counts move charge from anions to cations, so they compare only between sites with like neighbours, and to about 0.03 electron. In our tests such counts followed large changes of a gradient, but not always those of about 10%.", "At Ca and Rh, a coarser mesh of k-points may change the gradient by up to a quarter, or by 0.04 × 10²¹ V/m² where it is small."]}, "run_times": {"this_property": ["r²SCAN single point with electric field gradients, 2 runs (5 atoms): 12 s (2,156 k-points) and 16 s (3,744 k-points) on 16 vCPUs (AMD EPYC).", "r²SCAN single point (5 atoms, 864 k-points): 65 s on 4 vCPUs (Intel Xeon).", "Together these used 12 vCPU-minutes."]}}